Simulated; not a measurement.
{"formula": "CdAl2Te3Se", "space_group": "P1", "property": "Bader charges", "method": {"name": "r²SCAN+rVV10, with Bader's analysis of the density", "program": "our DFT code", "known_error": "In our tests on over 100 crystals, our DFT code's and VASP's mean charges of an element differed by 0.01 e in the median, and by about 0.3 e at most, in perchlorates, where our DFT code's match a calculation with all the electrons."}, "notes": ["A Bader charge is not an oxidation state: in a salt it's usually smaller, and in an alloy it also counts how the atoms share the space.", "Our own script averages the atoms' charges, and gives any maximum of the density on a bond between two like atoms of a non-metal or metalloid to those atoms.", "The values leave out spin–orbit coupling.", "The remaining notes are on the crystal's structure and ground state.", "The gap in r²SCAN+rVV10 is typically 20 to 30% too narrow, by our tests.", "With spin–orbit coupling a gap in r²SCAN+rVV10 is usually too narrow, so it needn't be nearer the real one than the gap without."], "structure": {"cell": {"a": 6.077, "b": 6.121, "c": 7.141, "alpha": 115.03, "beta": 113.87, "gamma": 91.07}, "sites": [["Cd", "1a", 0, 0, 0], ["Al", "1a", 0.5167, 0.5174, 0.9951], ["Al", "1a", 0.7508, 0.2777, 0.5139], ["Te", "1a", 0.139, 0.1337, 0.7232], ["Te", "1a", 0.3988, 0.8732, 0.2798], ["Te", "1a", 0.8944, 0.4279, 0.2789], ["Se", "1a", 0.6102, 0.6111, 0.736]], "relaxed_in": "r²SCAN+rVV10", "starting_structure": "a calculated one from the Open Quantum Materials Database"}, "values": {"mean_charges_e": {"Cd": 0.65, "Al": 2.05, "Te": -1.14, "Se": -1.33}, "mean_basin_volumes_Å3": {"Cd": 23.3, "Al": 7.9, "Te": 45.5, "Se": 38.4}}, "ground_state": {"method": "r²SCAN+rVV10", "program": "our DFT code", "energy_above_hull_meV_per_atom": 11, "magnetic_order": "none"}, "run_times": {"this_property": ["Our DFT code, r²SCAN+rVV10 single point with Bader charges (7 atoms, 180 k-points): 17 s on 16 vCPUs (Intel Xeon)."]}}